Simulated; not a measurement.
{"material": "amorphous SiO₂/largely crystalline HfO₂ with an oxide layer of 75% Ti and 25% Ho", "family": "dipole layers between amorphous silica and largely crystalline hafnia", "design": {"dopant": "Ho", "codopant": "Ti", "share": 75}, "added_cations_1e14_per_cm2": {"Ho": 1.81, "Ti": 5.44}, "method": "Learned potentials made this structure. NEP89 quenched the two films, and PET-MAD relaxed them, and then, with every mass set to 25 u, melted the middle of the stack at 5000 K, held it at 3200 K for 4.5 ps, cooled it to 1400 K in 9 ps and then to 100 K, and relaxed it. r²SCAN in our DFT code at 500 eV (PAW, Γ point, dipole correction) then relaxed it for up to 12 steps, towards 0.12 eV/Å. Atoms tagged 0 stayed where the potentials put them, and those tagged 2 moved as one body. The undoped stacks' and crystalline oxides' values were calculated beforehand in our DFT code, with the same PAW files. A threshold shift is the vacuum step of a blank, which is the same stack with a layer of HfO₂, less this stack's. The learned potential is poor for open 4f shells, so it melted Y in place of Ho, and only the DFT relaxation tells the two apart. There Ho is trivalent, with its 4f electrons held in the core, so their levels are left out of the gap.", "check_against_measurements": "This method missed its check: for six elements, differences between mean shifts were 0.32 V off, where 0.25 was allowed and predicting no change gives 0.44. That supports a large change's direction, and not its size. The other quantities are unchecked. No measured shift was compared for Ho. Measured with Ti alone, in other stacks: about +0.25 V for 1 nm of its oxide (Maeng et al., Applied Physics Letters 96, 082905, 2010).", "limits": "There is no silicon channel, gate metal or fixed charge, and the layer was put at the interface by hand. The potentials have no explicit long-range electrostatics. PET-MAD's energies favour large dipoles more than r²SCAN's do, so it probably exaggerates differences between layers. The slab's free faces can set its gap. The melt's height is fixed by an assumed volume for each oxide, which the added thickness mostly repeats.", "note": "This is one small glass. Its step scatters from glass to glass by 0.6 to 1.2 V, depending on the layer, so only the mean of many is a prediction. A state's shares are as our DFT code divides it among the atoms, and another division would give other shares.", "caution": "Some of these results are doubtful; see the notes after them.", "zero_of_the_shifts": "The blank only adds HfO₂ to HfO₂, which should shift nothing, yet its vacuum step lies 0.26 ± 0.05 V from that of the stack with no layer, for an unknown cause. So the zero of these shifts is unsure by about that much, and those from the blank were mostly more negative than the measured ones. This layer's mean shift is negative from the blank and positive from the stack with no layer, so the calculation doesn't show which way it moves a threshold.", "threshold_shift_of_all_cells_V": {"mean": -0.212, "standard_error": 0.063, "cells": 127, "mean_from_the_stack_with_no_layer": 0.057}, "r2SCAN": {"vacuum_step_hafnia_less_silica_eV": -1.186, "slab_gap_eV": 3.271, "highest_filled_state_shares": {"Si": 0.0, "O": 0.95, "Hf": 0.05, "Ti": 0.0, "Ho": 0.0}, "lowest_empty_state_shares": {"Si": 0.0, "O": 0.19, "Hf": 0.01, "Ti": 0.79, "Ho": 0.0}, "threshold_shift_V": -0.055, "largest_force_left_eV_per_angstrom": 0.12, "dopants": {"Ho": {"effective_coordination_number": 5.09, "oxygen_bond_angstrom": 2.196, "share_of_its_oxygens_on_Si": 0.56, "share_of_its_oxygens_on_Hf": 0.33}, "Ti": {"effective_coordination_number": 4.37, "oxygen_bond_angstrom": 1.868, "share_of_its_oxygens_on_Si": 0.4, "share_of_its_oxygens_on_Hf": 0.35}}, "Si_O_Si_bridges": 42, "oxygens_on_one_Si": 12, "O_O_bonds": 0}, "structure_from_the_learned_potentials": {"cell_angstrom": [10.5, 10.5, 29.0], "elements": "Si Si O O O O Si Si O Si Si Si O O Si O O O O O Si Si Si O Si Si O O Si Si O Si O O O O O Si Si O O O O O O O O O O O Si O Si O O O Si O O O Si O O O O O O O O Si Si O O O O O Hf Hf Hf O O O Hf O O O O O Hf O Hf O Hf O O O O Hf O O Hf O Hf Hf Hf O O Hf Hf O Hf O O O O O Hf O O O O O Hf Hf Hf O Hf O Hf O O O O O O Hf O O O O O Hf O Hf Ti O Ti O O O O O O O O O Ho O O Ti Ti O O Ti O Ho Ti", "tags": "11101110100010000010101010011111000100001110011001001010010111100110010111211111121212222121212112221222111211222212111221212112221111222222112111111111111111111111111", "positions_angstrom": [[1.375, 0.601, 11.956], [7.867, 1.243, 9.122], [2.381, 5.843, 9.611], [2.651, 1.291, 7.23], [1.965, 9.952, 12.931], [7.702, 1.263, 12.408], [7.86, 8.942, 14.497], [8.625, 1.405, 6.121], [10.383, 7.926, 11.589], [2.862, 2.906, 7.161], [1.826, 6.92, 8.514], [10.411, 3.842, 6.071], [8.466, 6.216, 12.059], [6.499, 3.457, 7.394], [7.624, 4.631, 7.438], [4.256, 3.054, 6.24], [7.015, 5.874, 6.615], [8.949, 10.359, 5.698], [8.197, 8.651, 12.938], [7.37, 8.236, 5.573], [9.106, 1.401, 11.718], [3.783, 0.12, 7.268], [3.586, 4.69, 9.747], [3.461, 9.398, 6.237], [8.73, 7.775, 11.64], [7.291, 8.768, 8.779], [8.755, 1.414, 7.764], [0.276, 3.4, 14.471], [0.489, 3.292, 12.907], [6.68, 4.11, 9.892], [9.767, 2.877, 11.954], [7.444, 5.143, 12.714], [2.096, 7.242, 5.368], [6.136, 8.044, 7.889], [7.091, 1.838, 5.635], [2.643, 6.635, 12.726], [9.135, 4.276, 6.984], [0.604, 6.722, 5.855], [6.324, 7.329, 6.425], [3.176, 3.6, 8.619], [1.731, 2.077, 12.683], [10.291, 0.394, 12.214], [6.916, 2.485, 9.645], [7.843, 4.937, 9.002], [9.776, 2.42, 5.489], [7.849, 8.152, 10.262], [1.504, 8.467, 8.987], [1.421, 3.504, 6.654], [3.222, 7.095, 7.691], [7.966, 4.048, 13.805], [3.409, 7.758, 6.212], [8.639, 8.682, 7.82], [6.265, 6.438, 15.123], [4.869, 7.239, 5.704], [2.876, 8.576, 11.052], [10.0, 7.893, 5.59], [8.78, 8.806, 6.171], [1.872, 0.368, 10.427], [7.026, 10.352, 9.027], [2.019, 6.129, 16.245], [2.641, 5.043, 12.573], [8.005, 2.22, 16.141], [3.508, 4.394, 11.353], [5.224, 0.85, 7.044], [3.758, 9.966, 8.729], [1.103, 4.632, 12.274], [5.215, 4.778, 9.515], [0.204, 5.249, 5.234], [0.657, 6.54, 7.472], [2.549, 9.488, 9.763], [5.748, 2.313, 6.522], [9.074, 1.085, 10.155], [1.0, 4.228, 18.149], [8.744, 4.258, 17.912], [7.894, 2.499, 23.76], [6.057, 7.778, 18.162], [7.399, 6.005, 18.295], [4.833, 4.334, 19.62], [4.695, 7.779, 19.657], [3.696, 9.596, 19.893], [3.456, 0.754, 18.014], [2.644, 6.004, 23.754], [9.933, 7.675, 19.631], [10.336, 2.502, 23.703], [0.948, 0.911, 18.116], [7.896, 5.998, 23.755], [2.637, 9.503, 23.758], [10.289, 7.754, 21.746], [9.04, 7.751, 23.333], [1.037, 8.178, 14.262], [6.453, 9.499, 22.233], [6.177, 2.504, 20.068], [9.041, 0.748, 23.335], [3.617, 6.0, 19.965], [7.567, 4.245, 21.943], [4.756, 6.084, 15.616], [8.875, 9.495, 19.95], [3.788, 0.75, 23.333], [5.04, 0.749, 21.748], [7.569, 0.746, 21.947], [2.228, 2.503, 18.2], [5.04, 7.748, 21.746], [3.788, 7.752, 23.33], [3.79, 4.251, 23.335], [10.102, 0.712, 19.618], [6.309, 0.723, 18.162], [0.919, 2.494, 20.085], [1.204, 6.004, 22.227], [7.383, 9.388, 18.556], [6.179, 5.986, 20.03], [6.454, 5.998, 22.232], [7.568, 7.75, 21.945], [5.04, 4.249, 21.75], [10.291, 0.75, 21.747], [8.522, 7.742, 18.124], [10.336, 6.003, 23.7], [2.148, 6.07, 18.491], [8.892, 2.388, 19.613], [3.653, 2.639, 19.632], [2.318, 7.754, 21.939], [2.319, 0.753, 21.942], [0.929, 9.468, 19.952], [6.453, 2.496, 22.233], [7.4, 2.529, 18.255], [1.201, 9.503, 22.228], [10.467, 0.793, 15.188], [4.823, 0.816, 19.598], [10.332, 9.503, 23.702], [1.204, 2.502, 22.23], [2.642, 2.503, 23.759], [6.313, 5.935, 13.571], [9.887, 6.297, 15.509], [8.85, 0.309, 17.822], [4.727, 2.229, 14.118], [5.078, 9.499, 23.7], [9.041, 4.247, 23.33], [5.084, 2.499, 23.707], [5.086, 6.003, 23.706], [7.889, 9.499, 23.766], [2.318, 4.252, 21.943], [0.882, 5.997, 20.11], [10.069, 4.196, 19.593], [10.29, 4.248, 21.745], [2.252, 9.653, 18.365], [3.047, 2.332, 14.483], [8.872, 5.911, 19.804], [8.934, 0.44, 15.986], [3.606, 4.706, 17.824], [3.075, 4.373, 14.013], [9.135, 9.004, 15.542], [2.737, 0.639, 15.032], [6.21, 4.163, 18.133], [6.637, 8.027, 15.041], [3.193, 7.818, 18.225], [1.493, 9.249, 16.474], [6.163, 9.503, 20.132], [9.18, 4.281, 15.675], [7.286, 5.733, 16.169], [6.819, 4.293, 11.49], [0.574, 7.419, 15.966], [3.359, 4.981, 15.924], [0.591, 7.418, 17.981], [2.838, 3.049, 16.198], [1.323, 10.064, 14.868], [7.42, 0.011, 14.818], [6.842, 2.083, 14.099], [1.593, 8.069, 12.364]]}, "structure_after_r2SCAN": {"cell_angstrom": [10.5, 10.5, 29.0], "elements": "Si Si O O O O Si Si O Si Si Si O O Si O O O O O Si Si Si O Si Si O O Si Si O Si O O O O O Si Si O O O O O O O O O O O Si O Si O O O Si O O O Si O O O O O O O O Si Si O O O O O Hf Hf Hf O O O Hf O O O O O Hf O Hf O Hf O O O O Hf O O Hf O Hf Hf Hf O O Hf Hf O Hf O O O O O Hf O O O O O Hf Hf Hf O Hf O Hf O O O O O O Hf O O O O O Hf O Hf Ti O Ti O O O O O O O O O Ho O O Ti Ti O O Ti O Ho Ti", "tags": "11101110100010000010101010011111000100001110011001001010010111100110010111211111121212222121212112221222111211222212111221212112221111222222112111111111111111111111111", "positions_angstrom": [[1.351, 0.542, 11.909], [7.871, 1.233, 9.114], [2.389, 5.844, 9.605], [2.651, 1.291, 7.23], [1.969, 9.88, 12.839], [7.682, 1.192, 12.326], [7.846, 8.88, 14.409], [8.625, 1.405, 6.121], [10.394, 7.867, 11.5], [2.862, 2.906, 7.161], [1.826, 6.92, 8.514], [10.411, 3.842, 6.071], [8.496, 6.137, 11.976], [6.499, 3.457, 7.394], [7.624, 4.631, 7.438], [4.256, 3.054, 6.24], [7.015, 5.874, 6.615], [8.949, 10.359, 5.698], [8.201, 8.571, 12.865], [7.37, 8.236, 5.573], [9.102, 1.346, 11.682], [3.783, 0.12, 7.268], [3.598, 4.695, 9.722], [3.461, 9.398, 6.237], [8.743, 7.704, 11.574], [7.291, 8.768, 8.779], [8.755, 1.414, 7.764], [0.245, 3.335, 14.425], [0.485, 3.227, 12.869], [6.67, 4.097, 9.858], [9.761, 2.817, 11.92], [7.451, 5.096, 12.647], [2.096, 7.242, 5.368], [6.136, 8.044, 7.889], [7.091, 1.838, 5.635], [2.663, 6.56, 12.659], [9.135, 4.276, 6.984], [0.604, 6.722, 5.855], [6.324, 7.329, 6.425], [3.176, 3.6, 8.619], [1.722, 2.008, 12.645], [10.275, 0.334, 12.186], [6.916, 2.472, 9.614], [7.843, 4.937, 9.002], [9.776, 2.42, 5.489], [7.845, 8.114, 10.229], [1.488, 8.472, 8.944], [1.421, 3.504, 6.654], [3.222, 7.095, 7.691], [7.96, 3.997, 13.736], [3.409, 7.758, 6.212], [8.639, 8.682, 7.82], [6.249, 6.391, 15.024], [4.869, 7.239, 5.704], [2.894, 8.523, 10.985], [10.0, 7.893, 5.59], [8.78, 8.806, 6.171], [1.842, 0.329, 10.382], [7.026, 10.352, 9.027], [1.984, 6.013, 16.093], [2.639, 4.97, 12.513], [8.012, 2.146, 16.005], [3.519, 4.334, 11.306], [5.224, 0.85, 7.044], [3.758, 9.966, 8.729], [1.1, 4.561, 12.222], [5.22, 4.798, 9.476], [0.204, 5.249, 5.234], [0.657, 6.54, 7.472], [2.542, 9.467, 9.73], [5.748, 2.313, 6.522], [9.095, 1.056, 10.118], [0.976, 4.11, 17.999], [8.712, 4.158, 17.776], [7.829, 2.378, 23.595], [6.02, 7.66, 18.013], [7.362, 5.898, 18.166], [4.79, 4.215, 19.455], [4.65, 7.656, 19.496], [3.655, 9.483, 19.747], [3.427, 0.635, 17.864], [2.579, 5.883, 23.588], [9.887, 7.561, 19.47], [10.27, 2.381, 23.538], [0.913, 0.778, 17.969], [7.831, 5.877, 23.59], [2.572, 9.382, 23.592], [10.224, 7.634, 21.581], [8.975, 7.63, 23.168], [1.035, 8.106, 14.143], [6.388, 9.378, 22.067], [6.131, 2.387, 19.9], [8.976, 0.627, 23.17], [3.563, 5.874, 19.826], [7.501, 4.125, 21.778], [4.74, 6.011, 15.494], [8.816, 9.383, 19.79], [3.722, 0.629, 23.168], [4.974, 0.628, 21.583], [7.504, 0.626, 21.782], [2.182, 2.369, 18.06], [4.975, 7.627, 21.581], [3.722, 7.631, 23.165], [3.725, 4.13, 23.169], [10.053, 0.591, 19.463], [6.273, 0.614, 17.991], [0.869, 2.372, 19.919], [1.139, 5.883, 22.062], [7.344, 9.279, 18.387], [6.123, 5.867, 19.87], [6.389, 5.877, 22.066], [7.502, 7.63, 21.78], [4.974, 4.129, 21.585], [10.226, 0.629, 21.582], [8.485, 7.63, 17.973], [10.271, 5.882, 23.535], [2.112, 5.953, 18.345], [8.854, 2.274, 19.463], [3.608, 2.529, 19.476], [2.252, 7.634, 21.773], [2.254, 0.633, 21.776], [0.873, 9.339, 19.796], [6.388, 2.375, 22.068], [7.373, 2.416, 18.102], [1.136, 9.383, 22.062], [10.514, 0.7, 15.084], [4.79, 0.7, 19.427], [10.266, 9.383, 23.537], [1.139, 2.382, 22.064], [2.577, 2.382, 23.593], [6.329, 5.924, 13.469], [9.86, 6.223, 15.285], [8.816, 0.227, 17.686], [4.774, 2.17, 14.065], [5.013, 9.378, 23.535], [8.976, 4.127, 23.165], [5.019, 2.378, 23.541], [5.021, 5.882, 23.541], [7.824, 9.379, 23.6], [2.253, 4.132, 21.778], [0.83, 5.886, 19.949], [10.033, 4.082, 19.434], [10.225, 4.128, 21.579], [2.228, 9.539, 18.237], [3.085, 2.218, 14.4], [8.822, 5.798, 19.66], [8.956, 0.368, 15.859], [3.601, 4.628, 17.679], [3.07, 4.266, 13.927], [9.128, 8.936, 15.446], [2.786, 0.526, 14.934], [6.176, 4.039, 17.965], [6.624, 7.981, 14.978], [3.153, 7.698, 18.084], [1.511, 9.112, 16.354], [6.115, 9.392, 19.956], [9.145, 4.237, 15.573], [7.274, 5.659, 16.046], [6.79, 4.248, 11.453], [0.554, 7.31, 15.821], [3.35, 4.891, 15.802], [0.542, 7.284, 17.816], [2.837, 2.948, 16.092], [1.356, 9.967, 14.775], [7.426, -0.047, 14.708], [6.868, 2.025, 14.018], [1.601, 7.99, 12.272]]}, "notes_on_the_results": {"known_limit": "Where our DFT code holds a lanthanide's 4f shell in the core, it uses pslibrary's PAW files with an added f projector. That projector was set by agreement with VASP, so a repeat in VASP isn't wholly independent. "}, "run_times": ["melt and quench of 2 cells with the learned potential PET-MAD, 64 runs (167 atoms): 1,998 to 6,622 s each on 4 vCPUs (AMD EPYC, Intel Xeon).", "r²SCAN relaxation in our DFT code, 128 runs (167 atoms): 124 to 1,223 s each on 16 vCPUs (AMD EPYC, Intel Xeon).", "HSE06 single point in our DFT code, 4 runs (167 atoms): 518 to 1,206 s each on 16 vCPUs (AMD EPYC, Intel Xeon)."]}